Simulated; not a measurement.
{"material": "amorphous SiO₂/largely crystalline HfO₂ with an oxide layer of 75% Tm and 25% Po", "family": "dipole layers between amorphous silica and largely crystalline hafnia", "design": {"dopant": "Po", "codopant": "Tm", "share": 75}, "added_cations_1e14_per_cm2": {"Po": 1.81, "Tm": 5.44}, "method": "Learned potentials made this structure. NEP89 quenched the two films, and PET-MAD relaxed them, and then, with every mass set to 25 u, melted the middle of the stack at 5000 K, held it at 3200 K for 4.5 ps, cooled it to 1400 K in 9 ps and then to 100 K, and relaxed it. r²SCAN in our DFT code at 500 eV (PAW, Γ point, dipole correction) then relaxed it for up to 12 steps, towards 0.12 eV/Å. Atoms tagged 0 stayed where the potentials put them, and those tagged 2 moved as one body. The undoped stacks' and crystalline oxides' values were calculated beforehand in our DFT code, with the same PAW files. A threshold shift is the vacuum step of a blank, which is the same stack with a layer of HfO₂, less this stack's. The learned potential is poor for open 4f shells, so it melted Lu in place of Tm, and only the DFT relaxation tells the two apart. There Tm is trivalent, with its 4f electrons held in the core, so their levels are left out of the gap.", "check_against_measurements": "This method missed its check: for six elements, differences between mean shifts were 0.32 V off, where 0.25 was allowed and predicting no change gives 0.44. That supports a large change's direction, and not its size. The other quantities are unchecked. No measured shift was compared for Po. No measured shift was compared for Tm.", "limits": "There is no silicon channel, gate metal or fixed charge, and the layer was put at the interface by hand. The potentials have no explicit long-range electrostatics. PET-MAD's energies favour large dipoles more than r²SCAN's do, so it probably exaggerates differences between layers. The slab's free faces can set its gap. The melt's height is fixed by an assumed volume for each oxide, which the added thickness mostly repeats.", "note": "This is one small glass. Its step scatters from glass to glass by 0.6 to 1.2 V, depending on the layer, so only the mean of many is a prediction. A state's shares are as our DFT code divides it among the atoms, and another division would give other shares.", "caution": "Some of these results are doubtful; see the notes after them.", "zero_of_the_shifts": "The blank only adds HfO₂ to HfO₂, which should shift nothing, yet its vacuum step lies 0.26 ± 0.05 V from that of the stack with no layer, for an unknown cause. So the zero of these shifts is unsure by about that much, and those from the blank were mostly more negative than the measured ones.", "threshold_shift_of_all_cells_V": {"mean": -0.529, "standard_error": 0.073, "cells": 125, "mean_from_the_stack_with_no_layer": -0.262}, "r2SCAN": {"vacuum_step_hafnia_less_silica_eV": -0.329, "slab_gap_eV": 3.613, "highest_filled_state_shares": {"O": 0.95, "Si": 0.0, "Hf": 0.05, "Tm": 0.0, "Po": 0.0}, "lowest_empty_state_shares": {"O": 0.49, "Si": 0.04, "Hf": 0.02, "Tm": 0.01, "Po": 0.44}, "threshold_shift_V": -0.587, "largest_force_left_eV_per_angstrom": 0.068, "dopants": {"Po": {"effective_coordination_number": 3.98, "oxygen_bond_angstrom": 2.112, "share_of_its_oxygens_on_Si": 0.5, "share_of_its_oxygens_on_Hf": 0.38}, "Tm": {"effective_coordination_number": 4.69, "oxygen_bond_angstrom": 2.177, "share_of_its_oxygens_on_Si": 0.57, "share_of_its_oxygens_on_Hf": 0.52}}, "Si_O_Si_bridges": 38, "oxygens_on_one_Si": 20, "O_O_bonds": 0}, "structure_from_the_learned_potentials": {"cell_angstrom": [10.5, 10.5, 30.0], "elements": "O O O O O O O O O O Si O O Si O Si O Si Si Si O O Si O Si Si O O O O O O O O O Si Si Si Si O O O O Si Si Si Si O O O O O O Si O Si Si Si O Si Si O O O Si O O O O O O O O O Hf O O Hf O O O O Hf Hf O Hf Hf O O O O O O O Hf Hf Hf O O O Hf O O O O Hf O O O O O Hf Hf O O O O Hf O O O Hf Hf O O Hf Hf O O O Hf O Hf O O Hf Hf O Hf O Hf O O O Tm O O O O O O O O Po Tm Tm O Tm Tm Tm O Po O O O", "tags": "111111010110011001101100110001111110100000001100101011010100010101000000212212122222111121121111122112211112221212222211212122112222211111212211111111111111111111111", "positions_angstrom": [[3.564, 6.599, 13.487], [5.406, 4.948, 15.351], [9.963, 10.124, 11.398], [1.404, 0.583, 10.168], [9.982, 5.086, 11.228], [10.087, 5.689, 17.351], [4.453, 9.65, 7.1], [4.238, 10.051, 13.307], [8.537, 1.467, 6.652], [8.358, 1.194, 14.411], [4.554, 5.751, 12.524], [7.376, 3.233, 5.339], [0.946, 4.693, 7.341], [5.184, 3.651, 14.361], [5.684, 0.211, 10.955], [6.876, 3.673, 9.262], [5.668, 2.308, 6.864], [6.882, 7.488, 11.891], [1.734, 2.15, 10.662], [7.638, 4.477, 6.38], [7.519, 4.666, 10.324], [6.982, 2.111, 9.71], [7.037, 1.801, 6.124], [3.736, 7.984, 9.16], [10.483, 4.152, 12.46], [10.477, 10.318, 9.87], [4.227, 7.091, 6.753], [0.634, 2.072, 6.932], [2.06, 8.692, 7.234], [7.211, 8.665, 12.934], [4.467, 4.2, 12.994], [4.155, 5.966, 10.926], [5.346, 8.405, 15.43], [0.91, 2.954, 11.78], [6.61, 3.028, 13.906], [10.15, 5.696, 7.364], [7.191, 3.023, 18.797], [1.544, 3.213, 7.67], [5.978, 0.838, 9.511], [6.539, 0.26, 5.747], [0.088, 8.867, 9.066], [5.784, 6.479, 8.729], [7.687, 3.846, 7.878], [4.573, 2.698, 7.99], [8.224, 2.799, 14.213], [4.834, 7.039, 9.914], [0.469, 8.68, 7.484], [9.09, 5.178, 6.239], [5.745, 8.018, 10.826], [5.279, 3.87, 8.904], [6.116, 6.258, 12.652], [10.352, 9.984, 6.708], [3.153, 1.768, 11.418], [0.44, 9.808, 12.717], [9.738, 0.863, 8.839], [0.999, 4.869, 17.186], [5.798, 6.813, 7.122], [8.812, 5.667, 10.331], [4.536, 1.378, 8.946], [9.944, 0.983, 7.238], [3.575, 8.362, 7.57], [8.602, 3.707, 15.471], [6.461, 5.6, 6.293], [1.006, 3.458, 16.467], [6.073, 9.755, 6.964], [4.294, 2.55, 15.204], [9.519, 5.755, 8.858], [6.605, 8.215, 6.812], [3.15, 3.108, 7.329], [6.627, 10.364, 8.379], [1.504, 2.949, 9.258], [10.481, 7.232, 6.967], [4.658, 1.309, 22.844], [1.314, 10.162, 18.953], [1.156, 8.03, 24.233], [1.153, 9.284, 22.65], [6.019, 8.278, 19.415], [6.404, 5.445, 23.133], [2.11, 8.018, 15.425], [1.158, 6.558, 22.846], [6.404, 4.07, 24.603], [8.152, 9.286, 22.65], [9.905, 5.447, 23.133], [4.657, 2.778, 24.235], [6.606, 6.787, 17.263], [1.251, 3.812, 20.62], [9.87, 0.735, 18.752], [10.094, 7.943, 20.789], [8.155, 6.561, 22.843], [7.622, 4.624, 18.678], [2.839, 5.216, 20.887], [1.159, 4.032, 22.653], [6.079, 5.359, 21.031], [7.844, 9.025, 15.782], [10.037, 6.366, 19.352], [1.332, 8.896, 20.545], [2.682, 1.272, 19.442], [2.907, 1.63, 24.661], [2.905, 4.071, 24.612], [5.834, 0.118, 16.652], [4.689, 1.695, 17.029], [9.901, 1.632, 24.66], [2.907, 6.882, 24.661], [2.842, 0.725, 16.734], [9.757, 10.473, 20.733], [6.444, 6.244, 19.294], [1.805, 9.041, 12.254], [6.405, 9.322, 24.609], [8.156, 1.314, 22.835], [4.656, 6.56, 22.842], [3.801, 2.709, 18.558], [9.903, 0.196, 23.134], [4.597, 3.874, 20.48], [6.404, 6.879, 24.66], [9.905, 6.882, 24.659], [4.662, 9.285, 22.648], [4.653, 4.033, 22.652], [2.905, 0.196, 23.133], [1.163, 7.556, 18.83], [6.181, 2.757, 20.014], [1.154, 1.308, 22.85], [4.71, 9.425, 20.471], [4.657, 8.03, 24.233], [6.506, 10.216, 21.033], [2.906, 9.323, 24.602], [8.155, 2.78, 24.229], [6.617, 8.847, 17.299], [1.327, 4.862, 18.869], [8.156, 4.038, 22.647], [6.41, 1.629, 24.658], [8.155, 8.03, 24.234], [9.904, 4.073, 24.605], [6.408, 0.193, 23.133], [2.957, 2.63, 20.938], [3.8, 7.769, 17.691], [2.934, 6.389, 18.932], [8.225, 9.062, 20.488], [8.513, 2.127, 18.79], [1.155, 2.781, 24.238], [10.155, 5.106, 20.893], [2.906, 5.443, 23.138], [9.9, 9.323, 24.606], [6.375, 2.916, 17.357], [4.641, 5.282, 18.907], [1.439, 7.203, 13.616], [0.77, 2.166, 19.496], [4.292, 0.087, 18.906], [0.761, 5.161, 13.436], [2.384, 5.702, 16.885], [0.042, 0.483, 16.74], [3.175, 7.946, 20.378], [8.224, 7.14, 19.584], [8.193, 7.016, 11.032], [3.665, 10.235, 11.398], [9.464, 10.122, 15.118], [1.446, 1.708, 15.521], [10.224, 8.675, 13.654], [3.987, 6.742, 15.711], [2.289, 9.151, 17.175], [7.266, 4.837, 16.494], [8.318, 9.739, 18.546], [6.151, 9.872, 14.29], [0.678, 0.544, 13.786], [9.198, 3.316, 13.006], [2.851, 10.443, 21.048]]}, "structure_after_r2SCAN": {"cell_angstrom": [10.5, 10.5, 30.0], "elements": "O O O O O O O O O O Si O O Si O Si O Si Si Si O O Si O Si Si O O O O O O O O O Si Si Si Si O O O O Si Si Si Si O O O O O O Si O Si Si Si O Si Si O O O Si O O O O O O O O O Hf O O Hf O O O O Hf Hf O Hf Hf O O O O O O O Hf Hf Hf O O O Hf O O O O Hf O O O O O Hf Hf O O O O Hf O O O Hf Hf O O Hf Hf O O O Hf O Hf O O Hf Hf O Hf O Hf O O O Tm O O O O O O O O Po Tm Tm O Tm Tm Tm O Po O O O", "tags": "111111010110011001101100110001111110100000001100101011010100010101000000212212122222111121121111122112211112221212222211212122112222211111212211111111111111111111111", "positions_angstrom": [[3.616, 6.396, 13.386], [5.5, 4.728, 15.131], [9.957, 10.024, 11.352], [1.397, 0.554, 10.14], [9.998, 5.086, 11.231], [10.115, 5.506, 17.016], [4.453, 9.65, 7.1], [4.206, 10.169, 13.296], [8.537, 1.467, 6.652], [8.378, 0.914, 14.114], [4.613, 5.59, 12.407], [7.376, 3.233, 5.339], [0.946, 4.693, 7.341], [5.19, 3.432, 14.181], [5.696, 0.182, 10.939], [6.876, 3.673, 9.262], [5.668, 2.308, 6.864], [6.886, 7.426, 11.845], [1.733, 2.107, 10.636], [7.638, 4.477, 6.38], [7.536, 4.646, 10.327], [6.982, 2.11, 9.698], [7.037, 1.801, 6.124], [3.736, 7.984, 9.16], [10.413, 4.035, 12.41], [10.469, 10.305, 9.851], [4.227, 7.091, 6.753], [0.634, 2.072, 6.932], [2.06, 8.692, 7.234], [7.23, 8.575, 12.888], [4.533, 4.017, 12.798], [4.165, 5.873, 10.838], [5.323, 8.338, 15.253], [0.877, 2.873, 11.748], [6.565, 2.686, 13.74], [10.15, 5.696, 7.364], [7.272, 2.859, 18.544], [1.544, 3.213, 7.67], [5.978, 0.838, 9.511], [6.539, 0.26, 5.747], [0.088, 8.867, 9.066], [5.784, 6.479, 8.729], [7.687, 3.846, 7.878], [4.573, 2.698, 7.99], [8.196, 2.522, 13.983], [4.817, 7.017, 9.899], [0.469, 8.68, 7.484], [9.09, 5.178, 6.239], [5.697, 7.982, 10.847], [5.279, 3.87, 8.904], [6.167, 6.124, 12.54], [10.352, 9.984, 6.708], [3.153, 1.751, 11.379], [0.498, 9.592, 12.573], [9.738, 0.863, 8.839], [1.045, 4.7, 16.895], [5.798, 6.813, 7.122], [8.822, 5.65, 10.322], [4.536, 1.378, 8.946], [9.944, 0.983, 7.238], [3.575, 8.362, 7.57], [8.624, 3.359, 15.265], [6.461, 5.6, 6.293], [1.067, 3.276, 16.204], [6.073, 9.755, 6.964], [4.238, 2.385, 15.03], [9.519, 5.755, 8.858], [6.605, 8.215, 6.812], [3.15, 3.108, 7.329], [6.627, 10.364, 8.379], [1.504, 2.949, 9.258], [10.481, 7.232, 6.967], [4.693, 1.051, 22.555], [1.341, 9.953, 18.704], [1.191, 7.772, 23.944], [1.188, 9.026, 22.361], [6.041, 8.059, 19.163], [6.439, 5.188, 22.844], [2.189, 7.856, 15.221], [1.193, 6.301, 22.557], [6.439, 3.813, 24.314], [8.187, 9.028, 22.362], [9.94, 5.189, 22.844], [4.692, 2.52, 23.946], [6.542, 6.614, 16.955], [1.278, 3.597, 20.332], [9.921, 0.539, 18.484], [10.101, 7.686, 20.51], [8.19, 6.304, 22.554], [7.716, 4.463, 18.422], [2.869, 4.988, 20.586], [1.194, 3.775, 22.364], [6.118, 5.147, 20.741], [7.832, 8.9, 15.576], [10.048, 6.142, 19.068], [1.334, 8.67, 20.279], [2.713, 1.062, 19.17], [2.942, 1.373, 24.372], [2.94, 3.814, 24.323], [5.909, 0.006, 16.434], [4.76, 1.567, 16.868], [9.936, 1.374, 24.372], [2.942, 6.624, 24.372], [2.892, 0.609, 16.665], [9.822, 10.224, 20.459], [6.465, 6.041, 19.028], [1.841, 8.839, 12.059], [6.44, 9.064, 24.32], [8.191, 1.056, 22.546], [4.69, 6.303, 22.553], [3.863, 2.569, 18.37], [9.938, -0.062, 22.845], [4.623, 3.651, 20.191], [6.439, 6.622, 24.371], [9.94, 6.624, 24.37], [4.696, 9.027, 22.359], [4.688, 3.776, 22.363], [2.94, -0.062, 22.844], [1.182, 7.346, 18.561], [6.251, 2.577, 19.743], [1.189, 1.051, 22.561], [4.736, 9.217, 20.21], [4.692, 7.772, 23.944], [6.542, 9.982, 20.752], [2.941, 9.065, 24.313], [8.19, 2.522, 23.94], [6.606, 8.672, 17.102], [1.329, 4.667, 18.579], [8.19, 3.78, 22.358], [6.445, 1.371, 24.369], [8.19, 7.773, 23.945], [9.939, 3.816, 24.316], [6.443, -0.064, 22.844], [2.973, 2.408, 20.673], [3.839, 7.606, 17.5], [2.953, 6.186, 18.702], [8.269, 8.846, 20.209], [8.586, 1.957, 18.514], [1.19, 2.524, 23.949], [10.181, 4.882, 20.605], [2.941, 5.186, 22.849], [9.935, 9.065, 24.317], [6.442, 2.781, 17.109], [4.675, 5.103, 18.623], [1.483, 6.991, 13.483], [0.807, 1.962, 19.209], [4.411, -0.049, 18.675], [0.683, 4.957, 13.467], [2.438, 5.523, 16.621], [0.132, 0.315, 16.51], [3.186, 7.729, 20.129], [8.254, 6.982, 19.182], [8.194, 7.014, 10.956], [3.693, 10.242, 11.404], [9.536, 9.905, 14.946], [1.617, 1.551, 15.28], [10.278, 8.45, 13.493], [4.146, 6.559, 15.579], [2.33, 8.973, 16.954], [7.418, 4.69, 16.234], [8.342, 9.575, 18.285], [6.204, 9.829, 14.212], [0.765, 0.317, 13.63], [9.072, 3.182, 12.768], [2.876, 10.218, 20.755]]}, "notes_on_the_results": {"known_limit": "Where our DFT code holds a lanthanide's 4f shell in the core, it uses pslibrary's PAW files with an added f projector. That projector was set by agreement with VASP, so a repeat in VASP isn't wholly independent. "}, "run_times": ["melt and quench of 2 cells with the learned potential PET-MAD, 64 runs (165 atoms): 2,279 to 7,648 s each on 4 vCPUs (AMD EPYC, Intel Xeon).", "r²SCAN relaxation in our DFT code, 127 runs (165 atoms): 363 to 1,879 s each on 16 vCPUs (AMD EPYC, Intel Xeon).", "HSE06 single point in our DFT code, 4 runs (165 atoms): 775 to 1,304 s each on 16 vCPUs (AMD EPYC, Intel Xeon)."]}